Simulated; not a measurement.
{"formula": "Sc2ZrF11", "space_group": "Ibam", "property": "Bader charges", "method": {"name": "r²SCAN, with Bader's analysis of the density", "program": "our DFT code", "known_error": "In our tests on over 100 crystals, our DFT code's and VASP's mean charges of an element differed by 0.01 e in the median, and by about 0.3 e at most, in perchlorates, where our DFT code's match a calculation with all the electrons."}, "notes": ["Sites are numbered by element in the order of the structure's list, and are given only where an element's atoms differ by 0.05 e or more.", "A Bader charge is not an oxidation state: in a salt it's usually smaller, and in an alloy it also counts how the atoms share the space.", "Our own script averages the atoms' charges, and gives any maximum of the density on a bond between two like atoms of a non-metal or metalloid to those atoms.", "The remaining notes are on the crystal's structure and ground state.", "Where the moments lie on non-metals, the gap in r²SCAN can be far narrower than a hybrid functional's.", "r²SCAN can choose the wrong magnetic order, or give one to a crystal that really has none."], "caution": "The crystal's structure or ground state is in some doubt; see the notes after the results.", "structure": {"cell": {"a": 7.663, "b": 9.614, "c": 10.229}, "sites": [["Sc", "8j", 0.1611, 0.3062, 0], ["Zr", "4a", 0, 0, 0.25], ["F", "4d", 0.5, 0, 0], ["F", "8j", 0.1096, 0.6938, 0], ["F", "16k", 0.101, 0.1694, 0.1437], ["F", "16k", 0.2098, 0.0763, 0.3657]], "relaxed_in": "r²SCAN", "starting_structure": "a calculated one from the Alexandria database"}, "values": {"mean_charges_e": {"Sc": 2.29, "Zr": 2.95, "F": -0.68}, "charges_of_unlike_sites_e": {"F1": -0.35, "F2": -0.61, "F3": -0.75, "F4": -0.75}, "mean_basin_volumes_Å3": {"Sc": 8.1, "Zr": 9.3, "F": 13.8}}, "ground_state": {"method": "r²SCAN", "program": "our DFT code", "energy_above_hull_meV_per_atom": 70, "magnetic_order": "ferromagnetic", "kind_of_order_is_decided_in_this_method": false}, "notes_on_the_results": {"notes": ["The basins leave out 6% of the cell, where the density is under 0.001 electrons per bohr³.", "The remaining notes are on the crystal's structure and ground state.", "The magnetic order is undecided, since the lowest states are too close to rank with confidence."]}, "run_times": {"this_property": ["Our DFT code, r²SCAN single point with Bader charges (28 atoms, 96 k-points, spin-polarised): 46 s on 16 vCPUs (AMD EPYC)."]}}